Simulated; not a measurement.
{"formula": "PtSn", "space_group": "P6_3/mmc", "property": "relaxed structure and ground state", "method": {"name": "LDA", "program": "dft", "in_general": "The crystal is relaxed with density functional theory in a plane-wave PAW code, using LDA, the local density approximation, with spin. DFT starts from a learned potential's guess (PET-MAD or PET-OMat) where that lies near the starting structure, and from the starting structure too where the guess goes far. A few collinear magnetic orders are tried wherever a moment survives, and the relaxation keeps the starting symmetry unless such an order lowers it. All this is at 0 K, for perfectly ordered crystals, without zero-point energy, spin–orbit coupling, a Hubbard U or long-range dispersion forces.", "caveats": ["Its PAW files were made for PBE, and in tests two programs' LDA formation energies typically differed by 0.01 eV per atom, and by 0.02 in oxides."]}, "values": {"volume_Å3_per_atom": 19.6, "density_g_per_cm3": 13.29, "formation_energy_eV_per_atom": -0.597, "band_gap_eV": 0.0, "magnetic_order": "none"}, "structure": {"cell": {"a": 4.092, "c": 5.405}, "sites": [["Pt", "2a", 0, 0, 0], ["Sn", "2c", "1/3", "2/3", 0.25]], "relaxed_in": "LDA", "starting_structure": "a measured one from the Crystallography Open Database", "before_relaxation": {"space_group": "P6_3/mmc", "cell": {"a": 4.108, "c": 5.45}, "sites": [["Pt", "2a", 0, 0, 0], ["Sn", "2c", "1/3", "2/3", 0.25]]}}, "measured": ["Measured at an unlisted temperature: a = 4.108 Å and c = 5.450 Å (Durussel et al., Journal of Alloys and Compounds 215, 175, 1994; COD 1539840). The relaxed volume is 1.6% smaller."], "notes_on_the_results": {"notes": ["Relaxed PtSn: space group P6_3/mmc, 4 atoms in the primitive cell, 19.60 Å³ per atom, 13.29 g/cm³", "Neighbours: Pt has 2 Pt at 2.70 Å and 6 Sn at 2.72 Å. Sn has 6 Pt at 2.72 Å. The shortest Sn–Sn distance is 3.59 Å.", "Formation energy: −0.597 eV per atom, from fcc Pt (space group Fm-3m) and white Sn (space group I4_1/amd; LDA puts this form 18 meV per atom lower than grey Sn).", "Magnetism: no moments. No lower state came from starting with parallel spins.", "Band gap (LDA): none, so it is a metal. The density of states at the Fermi level, averaged over about 0.1 eV, is 0.35 per eV per atom."]}, "run_times": {"this_calculation": ["LDA single point, 4 runs (4 atoms): from 3 s (180 k-points, spin-polarised) to 3 s (567 k-points, spin-polarised, light settings) on 4 vCPUs (AMD EPYC), summing to 12 s.", "LDA relaxation, 2 runs (4 atoms, 5 steps): 7 s (567 k-points) and 10 s (3,072 k-points) on 4 vCPUs (AMD EPYC).", "LDA single point with band energies (4 atoms, 800 k-points, bands at 218 k-points): 6 s on 4 vCPUs (AMD EPYC).", "Together these used 2.3 vCPU-minutes."]}}